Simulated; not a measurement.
{"formula": "GdMgAg", "space_group": "P-62m", "property": "magnetic moments under pressure", "method": {"name": "r²SCAN, from cells of slightly less and more volume with the shape and atoms relaxed, at 0 K", "program": "dft", "known_error": "In our tests of r²SCAN on three strongly magnetic metals, the net moment's fall with pressure was within 12% of the measured one in two of them, but three times too small in YFe₂, and in 29 crystals whose d ln m/d ln V was 1 or more, another meta-GGA found no magnetic order in half, and typically differed by a factor of two in the rest."}, "notes": ["Those differ slightly, which adds to the error of any difference between the runs, and can by itself fail a check.", "The remaining notes are on the crystal's structure and ground state.", "r²SCAN can choose the wrong magnetic order in a metal."], "caution": "The crystal's structure or ground state is in some doubt; see the notes after the results.", "values": {"log_moment_slope_with_log_volume": 0.05, "hydrostatic_bulk_modulus_GPa": 58.6}, "structure": {"cell": {"a": 7.59, "c": 4.317}, "sites": [["Gd", "3f", 0.4153, 0, 0], ["Mg", "3g", 0.7588, 0, 0.5], ["Ag", "1a", 0, 0, 0], ["Ag", "2d", "1/3", "2/3", 0.5]], "relaxed_in": "r²SCAN", "starting_structure": "a calculated one from the Open Quantum Materials Database"}, "ground_state": {"method": "r²SCAN", "program": "dft", "energy_above_hull_meV_per_atom": 0, "magnetic_order": "antiferromagnetic", "kind_of_order_is_decided_in_this_method": false}, "notes_on_the_results": {"notes": ["With 2% less and more volume (steps of 0.02 in ln V), and the shape and atoms relaxed, in the same magnetic order, the pressure changes by +1.22 and −1.12 GPa, which is a bulk modulus of 58.6 GPa. Each 1% of volume changes a by 0.37% and c by 0.25%.", "The integral of the spin density's size, which is 2.64 μB per atom, changes by −0.09% when squeezed and by +0.10% when stretched, so d ln m/d ln V is 0.05.", "The remaining notes are on the crystal's structure and ground state.", "The magnetic order is undecided, since the lowest states are too close to rank with confidence.", "In its magnetic order, a distortion strains the crystal by up to 0.6% and shifts atoms by up to 0.02 Å, which is averaged out in the structure that is given."]}, "run_times": {"this_property": ["r²SCAN relaxation in a fixed cell, 8 runs (18 atoms, 245 k-points, spin-polarised): from 2.8 min (1 step) to 5.7 min (3 steps) on 16 vCPUs (AMD EPYC), summing to 34 min.", "r²SCAN relaxation in a fixed cell (18 atoms, 245 k-points, spin-polarised, 3 steps): 20 min on 16 vCPUs (AMD EPYC).", "Together these used 14 vCPU-hours."]}}